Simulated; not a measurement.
{"compound": "Al(C10H18N3)H2", "formula": "C10H20AlN3", "g_per_mol": 209.3, "ligands_with_charges_guessed_from_their_bond_lengths": {"C10H18N3": "CN(C)Cc1ccc(CN(C)C)[n-]1, bound by 3 N", "H": "[H-], bound by 1 H"}, "crystal": "The start is a measured structure (at 293 K, Chang et al., 2001, doi:10.1021/om010368k; COD 4077363). As it's used here, it's in P2_1/c and is made of molecules, with 4 C10H20AlN3 in a primitive cell.", "method": "Plane-wave PAW DFT in VASP 6.6.1, at 520 eV, without spin–orbit coupling. rev-vdW-DF2 relaxed the crystal, with its cell and in its starting symmetry unless a mode at Γ proved clearly unstable, and the free molecule. r²SCAN-D4, r²SCAN+rVV10 and, in all but the dearest crystals, PBE0-D4 are single points on those structures. The compound is taken to stay this crystal and to evaporate whole: melting, other crystal forms, the loss of a ligand and decomposition weren't calculated, so a value doesn't show that it can be sublimed. Each molecule is in a cube that keeps it over 9 Å from its images, with a dipole correction. The crystal's k-mesh is 2×2×2 for its energies, in a primitive cell of 8.8×11.5×12.6 Å, and repeats over at least 10.5 Å for its relaxation. PBE0's exact exchange is cut off at 7 Å in both phases. No larger or smaller molecule was tried in the vapour. Its vibrations weren't calculated, so it has no vapour pressure, and the crystal's stability is untested.", "known_errors": ["In a check against measurements, rev-vdW-DF2 met our marks for enthalpies and temperatures, but missed our mark for changes between like compounds. They're mostly halides, carbonyls, cyclopentadienyls and β-diketonates, with no amide or alkoxide. Some vibrations, single points and gases' shapes were redone after its first scores.", "On 69 measured crystals the enthalpy's mean error was 13% in rev-vdW-DF2, 13% in r²SCAN-D4, 19% in r²SCAN+rVV10 and 11% in PBE0-D4, with biases of +8%, +3%, +17% and +3%. Part of that is the measurements', as two of one compound differ by 13% on average, in the 39 that have several. In rev-vdW-DF2 the change between 92 like pairs was off by 14 kJ/mol (81% of its mean size), with the right sign in 40 of the 53 changes of 10 kJ/mol or more.", "On 29, the kelvins at which a measured pressure is reached were off by 8%, 12%, 8% and 12%, in that order of methods, and the pressures by a mean 1.0, 1.6, 1.0 and 1.7 powers of ten. For the 16 metal-organics, hypothetical packings included, log10 of the calculated pressure over the measured one averaged +1.2, +1.9, +0.1 and +2.4, and 9 M(acac)3's entropies of sublimation were 12 to 20% too high, which r²SCAN+rVV10's high enthalpies offset.", "Hypothetical packings were off by 24% in 25 enthalpies and 15% in 6 temperatures, in rev-vdW-DF2. The worst temperature, ZrBr4's, was off by -44%.", "A second DFT program, our DFT code, repeated 44 early crystals' static energies on the same structures. It differed by a mean 1.5% in r²SCAN+rVV10, but was always lower in rev-vdW-DF2: by 4 to 7% for compounds with carbon, and by up to 18% for halides.", "In small crystals, 680 eV (six tested) or finer grids (five) moved the static energies by 0.6% at most. Another 3 Å on the least vacuum and the mesh's least repeat (eleven) moved them by up to 0.3%, or 2% in SbI3. A larger cell for the vibrations moved six crystals' entropies by up to 1.6%, and their lowest optical modes by up to 7%, but in 39 whose first cell had forces of over 0.04 eV/Å it moved the entropy by up to 6%, and in 17 of those a low mode by 10 to 58%. ", "For a random 30 early molecules of over 35 atoms, a longer search of the gas's shapes, from another seed, gained at most 0.6 kJ/mol (0.3% of the static energy). "], "spin": {"net_unpaired_electrons": "0", "about": "No other spin of the crystal's own molecule was calculated."}, "sublimation": [{"change": "Al(C10H18N3)H2, crystal → Al(C10H18N3)H2, gas", "static_energy_kJ_per_mol": {"rev-vdW-DF2": 101.8, "r²SCAN-D4": 94.5, "r²SCAN+rVV10": 104.6, "PBE0-D4": 93.0, "range": "11.6 kJ/mol, 12% of their mean size"}, "enthalpy_at_298_K_kJ_per_mol_guessed_as_2RT_less": {"rev-vdW-DF2": 96.9, "r²SCAN-D4": 89.5, "r²SCAN+rVV10": 99.7, "PBE0-D4": 88.1, "range": "11.6 kJ/mol, 12% of their mean size"}}], "parts_of_the_first_static_energy_kJ_per_mol": {"parting_the_rigid_molecules_in_rev-vdW-DF2": 104.8, "their_relaxing_in_the_gas_in_rev-vdW-DF2": -2.9, "the_D4_term_of_r²SCAN-D4": 56.0, "the_D4_term_of_PBE0-D4": 89.8}, "in_rev-vdW-DF2": {"mean_bonds_Å": {"measured": {"Al–N": 2.104}, "relaxed_crystal": {"Al–N": 2.12}, "gas": {"Al–N": 2.135}}, "crystal": {"density_g_per_cm3": 1.14, "short_contacts_between_molecules_Å": {"C···H": 2.57, "H···H": 2.13, "C···C": 3.44, "Al···C": 3.91}, "space_group": "P2_1/c", "hall_symbol": "-P 2ybc", "cell_Å_and_degrees": [11.485, 8.791, 12.644, 90.0, 107.293, 90.0], "fractional_sites": "Al 0.8029 0.5813 0.1046; N 0.7031 0.5000 0.9726; N 0.6738 0.7722 0.0359; N 0.8820 0.3463 0.1021; C 0.5428 0.4645 0.8224; C 0.6252 0.3387 0.8324; C 0.5947 0.5612 0.9111; C 0.7230 0.3658 0.9263; C 0.7303 0.8676 0.9682; C 0.6468 0.8654 0.1228; C 0.8242 0.2465 0.1661; C 0.0156 0.3404 0.1504; C 0.5592 0.7017 0.9617; C 0.8447 0.2962 0.9833; H 0.4546 0.4783 0.7601; H 0.6135 0.2407 0.7775; H 0.6719 0.9671 0.9344; H 0.7425 0.8003 0.8990; H 0.8203 0.9069 0.0194; H 0.7319 0.9132 0.1777; H 0.6037 0.7947 0.1721; H 0.5850 0.9610 0.0864; H 0.8593 0.1288 0.1683; H 0.7249 0.2462 0.1272; H 0.8441 0.2890 0.2512; H 0.0396 0.3779 0.2372; H 0.0592 0.4157 0.1040; H 0.0508 0.2233 0.1491; H 0.5095 0.7856 0.8993; H 0.5010 0.6728 0.0144; H 0.8445 0.1705 0.9778; H 0.9158 0.3367 0.9473; H 0.9247 0.6729 0.1050; H 0.7722 0.5593 0.2202"}, "gas": {"Al(C10H18N3)H2": {"search": "The learned potential OrbMol-v2 relaxed 16 shaken starts, with any groups turned, and no other isomer tried. DFT relaxed the shape that it has in the crystal's start, and the potential's lowest. They ended within 0.3 kJ/mol.", "ligand_atoms_at_bonding_distance": "Al has 2 H and 3 N", "dipole_D": 0.96, "structure_Å": "Al -0.903 0.893 0.039; N 0.421 -0.417 -0.018; N 0.661 1.785 -1.345; N -1.718 -0.740 1.391; C 2.227 -1.581 -0.649; C 1.631 -2.234 0.480; C 1.442 -0.467 -0.923; C 0.522 -1.475 0.837; C 1.617 2.530 -0.500; C 0.098 2.673 -2.373; C -2.489 -1.668 0.538; C -2.564 -0.233 2.481; C 1.354 0.607 -1.963; C -0.506 -1.445 1.926; H 3.109 -1.911 -1.193; H 1.992 -3.135 0.970; H 2.434 2.953 -1.116; H 2.046 1.847 0.246; H 1.092 3.340 0.022; H -0.641 2.120 -2.969; H 0.886 3.072 -3.041; H -0.410 3.516 -1.884; H -1.836 -2.056 -0.255; H -3.326 -1.129 0.076; H -2.877 -2.516 1.135; H -3.434 0.285 2.051; H -1.993 0.485 3.084; H -2.926 -1.054 3.130; H 2.340 0.904 -2.368; H 0.729 0.285 -2.816; H -0.775 -2.452 2.300; H -0.154 -0.854 2.791; H -0.833 2.042 1.165; H -2.099 0.858 -1.037"}}}, "run_times": ["r²SCAN single point on a molecule, to choose its spin, in VASP (34 atoms): 145 s on 16 vCPUs (AMD EPYC).", "rev-vdW-DF2 relaxation of a crystal and its cell in VASP (136 atoms): 659 s on 16 vCPUs (AMD EPYC).", "single points on a crystal, up to r²SCAN+rVV10, in VASP (136 atoms): 505 s on 16 vCPUs (AMD EPYC).", "single points on a crystal, up to PBE0, in VASP (136 atoms): 3,440 s on 16 vCPUs (Intel Xeon).", "rev-vdW-DF2 single point on a molecule in its crystal's shape, in VASP (34 atoms): 79 s on 16 vCPUs (AMD EPYC).", "a search of a molecule's shapes, with the learned potential OrbMol-v2 (34 atoms): 54 s on 8 vCPUs (Intel Xeon).", "rev-vdW-DF2 relaxation of a molecule in VASP, 2 runs (34 atoms): 386 to 521 s each on 16 vCPUs (AMD EPYC).", "single points on a molecule, up to r²SCAN+rVV10, in VASP (34 atoms): 268 s on 16 vCPUs (AMD EPYC).", "single points on a molecule, up to PBE0, in VASP (34 atoms): 296 s on 16 vCPUs (AMD EPYC)."]}